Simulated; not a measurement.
{"formula": "(CO2)(Cl2)", "space_group": "C2/m", "property": "effective masses", "method": {"name": "r²SCAN+rVV10 without spin–orbit coupling or phonons, as the bare bands' conductivity masses, averaged over each edge's carriers at 300 K", "program": "The DFT code and BoltzTraP2 26.3.1"}, "notes": ["A carrier's mass is the harmonic mean over directions.", "The distance to the next band is the least at one k-point, among the states within 0.1 eV of the edge.", "Values are capped at 50 mₑ. A heavier mass is only rough, and the interpolation's noise can make it far too light.", "Coordinates of k are in the reciprocal axes of the conventional cell.", "The remaining notes are on the crystal's structure and ground state.", "In a crystal of molecules, the gap in r²SCAN+rVV10 was typically 35 to 45% narrower than by G₀W₀ in our tests."], "values": {"electron_mass_mₑ": 9.1, "electron_masses_by_direction_mₑ": {"at 21° from [10−1]": 5.2, "along b": 12, "at 5° from [101]": 19}, "electron_density_of_states_mass_mₑ": 12, "effective_density_of_conduction_states_at_300_K_per_cm3": 9.8e+20, "conduction_bottom_at": "zone-boundary point k = (0, 1, 0.5)", "distance_to_the_next_conduction_band_eV": 2.96, "hole_mass_mₑ": 4.3, "hole_masses_by_direction_mₑ": {"at 8° from a": 2.0, "at 8° from the normal to the ab plane": 5.5, "along b": "over 50"}, "hole_density_of_states_mass_mₑ": 12, "effective_density_of_valence_states_at_300_K_per_cm3": 9.9e+20, "valence_top_at": "near k = (0.48, 0.17, 0.06)", "distance_to_the_next_valence_band_eV": 0.03}, "structure": {"cell": {"a": 4.776, "b": 5.78, "c": 7.424, "beta": 108.72}, "sites": [["C", "2a", 0, 0, 0], ["O", "4i", 0.1666, 0, 0.9155], ["Cl", "4i", 0.4272, 0, 0.6115]], "relaxed_in": "r²SCAN+rVV10", "starting_structure": "a calculated one from the Alexandria database"}, "ground_state": {"method": "r²SCAN+rVV10", "program": "dft", "energy_above_hull_meV_per_atom": 27, "magnetic_order": "none"}, "notes_on_the_results": {"notes": ["Holes, whose edge lies at a point near k = (0.48, 0.17, 0.06): 2.01 mₑ at 8° from a, 5.51 at 8° from the normal to the ab plane and 78 along b, with a harmonic mean of 4.33. Their density-of-states mass, with all bands and valleys, is 11.6 mₑ. At the edge's own wavevector, the next band lies 0.16 eV lower. Among the states within 0.1 eV of the edge, that vertical distance falls to about 0.03 eV."], "on_the_method": {"known_error": "We have no test on crystals of molecules or on bands as narrow as its electrons' and holes', whose masses depend strongly on the functional, and whose real carriers often hop as small polarons."}}, "run_times": {"this_property": ["r²SCAN+rVV10 single point with band energies, 3 runs (5 atoms, 96 k-points): from 4 s (bands at 1 k-point) to 6 s (bands at 230 k-points) on 4 vCPUs (Intel Xeon), summing to 16 s.", "r²SCAN+rVV10 single point with band energies, 3 runs (5 atoms, 96 k-points): from 4 s to 6 s (both of those: bands at 320 k-points) on 16 vCPUs (Intel Xeon), summing to 15 s.", "BoltzTraP2, band interpolation and Boltzmann transport (5 atoms, 3 bands, 664 irreducible k-points): 12 s on 4 vCPUs (AMD EPYC).", "Together these used 5.9 vCPU-minutes."]}}